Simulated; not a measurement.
{"formula": "NbMoSi", "space_group": "P-62m", "property": "optical response and colour of a metal", "method": {"name": "r²SCAN", "program": "dft", "known_error": "In our tests on 21 metals, its reflectance near 633 nm missed the measured one by 4 percentage points in the median, but by 19 to 28 in copper, TiN and AuAl₂, and in an earlier test by 38 in VN."}, "notes": ["The spectrum is that of independent particles, without local fields or spin–orbit coupling. The free electrons' damping isn't calculated, but taken as 0.1 eV. The transitions between bands are smeared by 0.1 eV, and their lifetimes, which would smooth peaks and dips, are left out.", "A reflectance is a flat surface's at normal incidence, and the colour is that of its mirror reflection in daylight. They and ε are means over polarisations. The film is free-standing and has that mean ε, and the sunlight is AM1.5G. The sphere is far smaller than the wavelength, and a value for a range is a mean over photon energy.", "The lowest plasmon is taken as the first energy at which ε₁ rises through zero with an ε₂ under 2, or under 5 if that zero is sharp. The strongest peak of energy loss can lie far higher. Over 8 eV ε₁ often grazes zero, so the plasmon can be many eV wide, and another zero could have counted. Its energy hasn't been tested against measurement."], "values": {"unscreened_plasma_energy_of_free_electrons_eV": 2.33, "least_unscreened_plasma_energy_over_polarisations_eV": 1.88, "polarisation_of_plasmon_and_onset": "along c", "lowest_plasmon_eV": 21.87, "interband_onset_eV": null, "reflectance_percent": {"450 nm": 56, "550 nm": 59, "633 nm": 57, "650 nm": 57}, "permittivity_at_633_nm": {"ε1": 17, "ε2": 33}, "interband_ε2": {"0.5 eV": 35, "0.75 eV": 34, "1 eV": 30, "1.25 eV": 26, "1.5 eV": 30, "2 eV": 34, "3 eV": 24, "5 eV": 11}, "colour_CIELAB": {"L*": 81, "a*": 0, "b*": 2, "C*": 2}, "sunlight_absorbed_by_an_opaque_piece_percent": 43, "daylight_through_a_10_nm_film_percent": 13, "width_of_hyperbolic_range_eV": 0.0, "absorption_of_a_small_sphere_in_water_um2_per_um3": {"400 to 700 nm": 8.2, "700 to 1350 nm": 3.0}, "mean_interband_ε2_from_800_to_2500_nm": 30}, "structure": {"cell": {"a": 6.918, "c": 3.337}, "sites": [["Nb", "3f", 0.4034, 0, 0], ["Mo", "3g", 0.7414, 0, 0.5], ["Si", "1a", 0, 0, 0], ["Si", "2d", "1/3", "2/3", 0.5]], "relaxed_in": "r²SCAN", "starting_structure": "a calculated one from the Open Quantum Materials Database"}, "ground_state": {"method": "r²SCAN", "program": "dft", "energy_above_hull_meV_per_atom": 0, "magnetic_order": "none"}, "notes_on_the_results": {"notes": ["The free electrons' plasma energy is 2.33 eV (1.9 across c and 3.0 along c). The plasmon is given for light polarised along c, where the crystal conducts best. That polarisation's ε₁ first rises through zero at 0.51 eV, but with an ε₂ of 37 that is too damped to count as a plasmon. The lowest zero that is sharp, or has little loss, is the plasmon at 21.87 eV.", "Up to 8 eV, the mean ε₂ of the transitions between bands has a local peak of 37 at 2.1 eV. For light polarised along c, the ε₂ of the transitions between bands is already over 1 at 0.3 eV, the lowest energy that is looked at, so no onset is given. A clear window, in which it stays under 1 just above the plasmon, is looked for only where the plasmon lies under 5 eV.", "At 633 nm, depending on the polarisation, it reflects 59% across c and 53% along c, a contrast of 6 points.", "The absorption of a small sphere of it in water has no strong, clear peak between 0.5 and 5 eV, but rises to 50 μm² per μm³ by 5 eV. The sphere's plasmon needs ε₁ near −3.5 and a small ε₂.", "From 3.17 eV to 3.49 eV, ε₁ is negative for one polarisation and positive for another, and that is the widest of several such stretches. But to count as hyperbolic it has to be larger in size than ε₂ in both, and no such range is 0.05 eV wide. Within that stretch it comes nearest at 3.33 eV, where ε is 1.0 + 22i across c and −1.2 + 26i along c."]}, "run_times": {"this_property": ["r²SCAN single point with independent-particle optics (9 atoms, 637 k-points, 73 empty bands, k·p interpolation between the k-points): 14 min on 4 vCPUs (AMD EPYC)."]}}